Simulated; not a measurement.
{"formula": "SrGeN2", "space_group": "I-42d", "property": "infrared spectrum", "method": {"name": "r²SCAN, from the harmonic vibrations at Γ and the Born charges", "program": "dft", "known_error": "In our tests of r²SCAN on 200 measured infrared and Raman lines of 41 crystals, half of the frequencies were within 1.6% and nine in ten within 7%, soft ones worst, but no intensity was compared with a measurement."}, "notes": ["By symmetry, the optical modes are A1 + 3B1, seen in Raman spectra alone; 3B2 + 6E, seen in both Raman and infrared spectra; and 2A2, seen in neither.", "Only a few kinds of bond are examined in naming a mode's motion, so it may also stretch others.", "The lines are at their harmonic, transverse frequencies. Stability away from Γ wasn't calculated. Intensities are areas, averaged over directions and for a mole of the formula as it's written. A relative one has the largest as 100, and is null where symmetry forbids the line. Brackets give the direction of the field that is absorbed. Only the main shares of the kinetic energy are given.", "The remaining notes are on the crystal's structure and ground state.", "The gap in r²SCAN is typically 20 to 30% too narrow, by our tests."], "values": {"infrared_active_lines": 9, "strongest_line_cm-1": 522, "its_intensity_km_per_mol": 1840, "total_intensity_km_per_mol": 3976, "highest_polar_longitudinal_frequency_cm-1": 805, "lines": [{"frequency_cm-1": 128, "symmetry": "B2 (∥ c)", "relative_intensity": 8, "raman_active": true, "kinetic_energy": "Sr 53%, Ge 30%, N 17%"}, {"frequency_cm-1": 131, "symmetry": "B1", "relative_intensity": null, "raman_active": true, "kinetic_energy": "Sr 100%"}, {"frequency_cm-1": 168, "symmetry": "E (⊥ c)", "relative_intensity": 4, "raman_active": true, "kinetic_energy": "Sr 82%"}, {"frequency_cm-1": 176, "symmetry": "E (⊥ c)", "relative_intensity": 7, "raman_active": true, "kinetic_energy": "Sr 65%, Ge 27%"}, {"frequency_cm-1": 241, "symmetry": "E (⊥ c)", "relative_intensity": 3, "raman_active": true, "kinetic_energy": "N 88%"}, {"frequency_cm-1": 299, "symmetry": "E (⊥ c)", "relative_intensity": 7, "raman_active": true, "kinetic_energy": "Ge 92%"}, {"frequency_cm-1": 306, "symmetry": "B1", "relative_intensity": null, "raman_active": true, "kinetic_energy": "Ge 98%"}, {"frequency_cm-1": 310, "symmetry": "A2", "relative_intensity": null, "raman_active": false, "kinetic_energy": "N 100%"}, {"frequency_cm-1": 343, "symmetry": "B2 (∥ c)", "relative_intensity": 28, "raman_active": true, "kinetic_energy": "N 74%, Ge 26%"}, {"frequency_cm-1": 489, "symmetry": "A1", "relative_intensity": null, "raman_active": true, "kinetic_energy": "N 100%"}, {"frequency_cm-1": 522, "symmetry": "E (⊥ c)", "relative_intensity": 100, "raman_active": true, "kinetic_energy": "N 77%, Ge 23%", "motion": "stretches Ge–N"}, {"frequency_cm-1": 583, "symmetry": "B1", "relative_intensity": null, "raman_active": true, "kinetic_energy": "N 98%"}, {"frequency_cm-1": 689, "symmetry": "B2 (∥ c)", "relative_intensity": 22, "raman_active": true, "kinetic_energy": "N 94%", "motion": "stretches Ge–N"}, {"frequency_cm-1": 740, "symmetry": "E (⊥ c)", "relative_intensity": 38, "raman_active": true, "kinetic_energy": "N 94%", "motion": "stretches Ge–N"}, {"frequency_cm-1": 784, "symmetry": "A2", "relative_intensity": null, "raman_active": false, "kinetic_energy": "N 100%", "motion": "stretches Ge–N"}]}, "structure": {"cell": {"a": 5.646, "c": 7.19}, "sites": [["Sr", "4a", 0, 0, 0], ["Ge", "4b", 0, 0, 0.5], ["N", "8d", 0.3499, 0.25, 0.125]], "relaxed_in": "r²SCAN", "starting_structure": "a calculated one from the Open Quantum Materials Database"}, "ground_state": {"method": "r²SCAN", "program": "dft", "energy_above_hull_meV_per_atom": 23, "magnetic_order": "none"}, "notes_on_the_results": {"notes": ["The Born charges, as means over directions and each element's atoms, are 2.44 for Sr, 3.13 for Ge and −2.79 for N. A line's dipole needn't follow from the mean Born charges, since their principal values run from −3.51 to −2.22 for N.", "The remaining notes are on the crystal's structure and ground state.", "The crystal lies 23 meV per atom above another structure of this formula, one from Alexandria in space group C2/c."]}, "run_times": {"this_property": ["r²SCAN DFPT Γ-point phonons, permittivity and Born charges with their ground state (8 atoms, 72 k-points, further k-points of its own for the field's response): 46 s on 4 vCPUs (Intel Xeon)."]}}